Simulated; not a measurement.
{"formula": "BaTiO3", "space_group": "R3m", "property": "point defect", "of": {"defect": "interstitial O"}, "method": {"name": "DD-RSH-CAM supercell at one k-point, with the atoms relaxed from where r²SCAN left them after a search in PBEsol, and corrected for its size, with r²SCAN's changes of energy in a larger supercell of 130 atoms", "program": "VASP 6.6.1, with our DFT code for the band gap and the permittivities, and pydefect 0.10.1 for the correction", "known_error": "This sort of defect wasn't checked systematically, but donors' levels deeper than 0.1 eV were 0.4 eV from measured ones on average, and anion vacancies' 0.2 eV; those tests had no larger supercell and no relaxation in the hybrid."}, "notes": ["Charges from +2 to −2 were calculated, in a supercell of 60 atoms whose images lie 9.8 Å apart. There, at one mean-value k-point, away from Γ, VASP relaxed 26 defect structures with PBEsol, and then, with r²SCAN, the best at each charge that the defect held. A relaxation stops, often at its first step in the second functional, once it is predicted to gain under 4 meV more in the first or 8 meV in the second, and that gain is counted. One that runs out of steps may have up to 50 meV left. The size correction (after Kumagai and Oba) uses a static permittivity of 24 to 46 by axis.", "Each charge's spin was chosen in PBEsol, at a k-point that splits degenerate levels, so a higher one may be the true one. Only its likeliest places were calculated, so a lower one may have been missed. Only the nearest neighbours are listed, so longer bonds may be left out.", "The remaining notes are on the crystal's structure and ground state.", "The gap in r²SCAN is typically 20 to 30% too narrow, by our tests."], "caution": "Some of these results are doubtful; see the notes after them.", "structure": {"cell": {"a": 5.68, "c": 6.994}, "sites": [["Ba", "3a", 0, 0, 0], ["Ti", "3a", 0, 0, 0.4865], ["O", "9b", 0.1635, 0.8365, 0.3496]], "relaxed_in": "r²SCAN", "starting_structure": "a measured one from the Crystallography Open Database"}, "values": {"host_band_gap_eV": 5.22, "stable_charges": [2, 1, 0, -2], "transition_levels": [{"charges": "+2/+1", "above_valence_band_eV": 0.55, "below_conduction_band_eV": 4.68}, {"charges": "+1/0", "above_valence_band_eV": 1.55, "below_conduction_band_eV": 3.67}, {"charges": "0/-2", "above_valence_band_eV": 3.64, "below_conduction_band_eV": 1.58}], "capture_of_a_carrier": {"charge_before": 1, "captures": "electron", "zero_phonon_line_eV": 3.67, "relaxation_energy_eV": 1.33, "mean_phonon_energy_meV": 115, "huang_rhys_factor": 11.6, "classical_barrier_to_nonradiative_capture_eV": 1.03, "emission_peak_if_radiative_eV": 2.34, "emission_width_at_300_K_eV": 0.93}}, "ground_state": {"method": "r²SCAN", "program": "our DFT code", "energy_above_hull_meV_per_atom": 0, "magnetic_order": "none"}, "notes_on_the_results": {"notes": ["VASP then relaxed the perfect cell and six of the defect's structures in DD-RSH-CAM, on the same lattice. The perfect cell's atoms moved by up to 0.03 Å, which gained 0.18 eV, and the defect's structures were given the same moves beforehand. The valence-band top is the perfect cell's highest level, moved by r²SCAN's step from its k-point to the true top. The gap of 5.22 eV is DD-RSH-CAM's by our DFT code on r²SCAN's structure, plus the 0.26 eV by which relaxing widened it at the cell's k-point. DD-RSH-CAM's share of exact exchange falls from 100% at short range to 19% at long range, which is the inverse of the crystal's electronic permittivity, and is half way between at 0.3 Å. Where a band edge is made of d levels whose shell isn't full, DD-RSH-CAM's gap can be far too wide: by 1 to 3 eV in the monoxides from MnO to NiO (Liu et al., 2020, J. Phys.: Condens. Matter 32, 015502). In our tests it is 0.7 eV too wide in TiO₂, whose shell is empty, and in LiCoO₂, whose cobalt has no moment, it is 6.5 eV where HSE06 gives 4.2.", "With r²SCAN, VASP also relaxed the states that are stable or nearly so in a larger supercell, of 130 atoms whose images lie 12.7 Å apart, and corrected them likewise. That changed their energies by +0.21 eV at +2, +0.10 eV at +1, +0.10 eV at 0, +0.10 eV at −1 and +0.26 eV at −2. DD-RSH-CAM wasn't run in that cell, and its energies at those charges are given the same changes. A still larger cell might move a level by up to as much again, either way.", "As the Fermi level rises through the gap, the defect's charge goes from +2 to +1, then 0, then −2. (+2/+1) lies 0.55 eV above the valence-band top and 4.68 eV below the conduction-band bottom. (+1/0) lies 1.55 eV above the valence-band top and 3.67 eV below the conduction-band bottom. (0/−2) lies 3.64 eV above the valence-band top and 1.58 eV below the conduction-band bottom. It takes more than one electron at once (negative U), and there the charge −1 lies 0.91 eV higher.", "Counting from the valence-band top, the study from r²SCAN's energies, in HSE06's gap of 4.0 eV, has (+2/+1) at 0.42 eV; (+1/0) at 0.95 eV; (0/−2) at 2.76 eV. That puts (+2/+1) 3.54 eV, (+1/0) 3.01 eV and (0/−2) 1.20 eV below HSE06's conduction-band bottom. Not all of that study's levels are settled.", "At a charge of −2, it has 2 Ti at 1.89 Å, 1 O at 2.13 Å and 2 Ba at 2.45 Å, and one O atom has moved 1.0 Å away from it. At a charge of 0, it has 1 O at 1.41 Å, and one O atom has moved 0.7 Å away from it. At a charge of +1, with one unpaired electron and 83% of the atoms' spin on two O, it has 1 O at 1.29 Å. At a charge of +2, it has 2 O at 1.39 to 1.45 Å, and one O atom has moved 0.7 Å towards it.", "The defect's own relaxation in DD-RSH-CAM gained 1.24 eV at +2, 0.26 eV at +1, 0.17 eV at 0, 0.21 eV at −1 and 0.23 eV at −2.", "At a charge of +1 the defect can capture an electron from the conduction-band bottom, which frees 3.67 eV. The atoms then move, by 2.2 amu^½ Å in mass-weighted distance, and give 1.33 eV to phonons, so the emission peaks at 2.34 eV. Of that relaxation, 0.36 eV is the correction for the cell's size, mostly for the ions' polarisation beyond it. The motion and its forces are only those within the cell. By the forces that set off that motion, the phonons' mean energy is 115 meV, and so the Huang–Rhys factor is 12. That makes the band 0.92 eV wide at half its height in the cold, and 0.93 eV at 300 K. The two states' parabolas cross 1.0 eV up, which is the classical barrier to capture without light. Any error in DD-RSH-CAM's gap passes into these energies. Stiff modes rule the phonons' mean energy, so the Huang–Rhys factor is a lower bound. This hybrid's light wasn't checked against measurement.", "In the study in r²SCAN, the last hole at a charge of +2 is bound hardly more deeply, if at all, than one that traps itself in the perfect crystal, which gains 0.29 eV with its self-interaction avoided. So it may belong or pass to the host, and that charge may not be stable."]}, "run_times": {"this_property": ["Our DFT code, r²SCAN DFPT permittivity and Born charges with their ground state (5 atoms, 128 k-points, 128-point k-mesh for the density and further k-points of its own for the field's response): 5 s on 4 vCPUs (AMD EPYC).", "Our DFT code, RPA@r²SCAN dielectric matrix at one q-point with its ground state (5 atoms, 2×2×2 k-mesh, 585 empty bands, 150 eV screening cutoff): 3 s on 4 vCPUs (AMD EPYC).", "Our DFT code, DD-RSH-CAM single point (5 atoms, 128 k-points): 12 s on 16 vCPUs (AMD EPYC).", "Our DFT code, DD-RSH-CAM's screened stand-in single point with band energies (5 atoms, 128 k-points, bands at 2 k-points): 19 s on 16 vCPUs (AMD EPYC).", "Our DFT code, r²SCAN single point, 2 runs (5 atoms): 6 s (128 k-points) and 8 s (9×9×9 k-mesh) on 4 vCPUs (AMD EPYC).", "Our DFT code, HSE06 single point with band energies (5 atoms, 128 k-points, bands at 2 k-points): 14 s on 16 vCPUs (AMD EPYC).", "Our DFT code, r²SCAN single point with band energies (5 atoms, 250 k-points, bands at 4 k-points): 6 s on 4 vCPUs (AMD EPYC).", "Our DFT code, r²SCAN DFPT Γ-point phonons, permittivity and Born charges with their ground state (5 atoms, 128 k-points, 128-point k-mesh for the density and further k-points of its own for the field's response): 19 s on 4 vCPUs (AMD EPYC).", "pydefect, finite-size charge corrections, 39 runs: 2 to 3 s each on 4 vCPUs, summing to 95 s.", "Its runs, timed or not, include those on the perfect crystal, and the semilocal search for the defect's structures."]}}